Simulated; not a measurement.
{"formula": "LiV3O8", "space_group": "P2_1/m", "property": "the electronic and static permittivities, Born charges and optical vibrations at Γ", "method": {"name": "the dielectric response, starting from the crystal as relaxed in revPBE+D3", "program": "our DFT code", "run_in": "revPBE+D3", "as_run": ["Our DFT code calculated the response to a field and the vibrations at Γ by perturbation theory in revPBE+D3, for the relaxed crystal."], "by_quantity": ["birefringence: revPBE+D3, of the electrons alone, at long wavelengths; in size", "refractive index: revPBE+D3, of the electrons alone, at long wavelengths"], "in_general": "Perturbation theory gives the electronic permittivity and, except in most magnets, the Born charges. Where it can't take the ground state's functional, another stands in. Harmonic vibrations give the ions' part. Against measurements, r²SCAN's electronic permittivity was typically 5% off (HSE06's 2%), at worst 31% high or 66% low, and the top frequency 3%. Across 120 crystals, r²SCAN's static permittivity was typically 4% off below 20, and 21% above. Our DFT code gives the electrons' response and force constants. A repeat uses VASP. Our own scripts take slopes where runs give only forces or Berry phases, impose symmetry and sum rules, find the modes, and apply Gonze and Lee's formulas."}, "notes": ["Our DFT code calculated the response to a field and the vibrations at Γ by perturbation theory in revPBE+D3, for the relaxed crystal."], "structure": {"cell": {"a": 6.624, "b": 3.555, "c": 11.771, "beta": 104.46}, "sites": [["Li", "2e", 0.1837, 0.25, 0.1789], ["V", "2e", 0.6998, 0.25, 0.0382], ["V", "2e", 0.7286, 0.25, 0.3067], ["V", "2e", 0.8624, 0.25, 0.5801], ["O", "2e", 0.0569, 0.25, 0.4293], ["O", "2e", 0.1804, 0.25, 0.6765], ["O", "2e", 0.3915, 0.25, 0.9577], ["O", "2e", 0.5008, 0.25, 0.2178], ["O", "2e", 0.6605, 0.25, 0.4492], ["O", "2e", 0.7527, 0.25, 0.6876], ["O", "2e", 0.828, 0.25, 0.9374], ["O", "2e", 0.8794, 0.25, 0.1732]], "relaxed_in": "revPBE+D3", "starting_structure": "a calculated one from the Materials Project"}, "values": {"electronic_permittivity": 5.6, "static_permittivity": 39.3, "refractive_index": 2.367, "birefringence": 0.677, "lowest_optical_vibration_at_Γ_in_cm⁻¹": 32, "highest_vibration_at_Γ_without_the_longitudinal_shift_in_cm⁻¹": 1036, "highest_vibration_at_Γ_with_the_longitudinal_shift_in_cm⁻¹": 1038}, "notes_on_the_results": {"notes": ["Electronic permittivity ε∞, with the ions held: 7.03 along b, and from 3.90 to 5.88 in the plane of a and c, with a mean of 5.60. Well below the gap and above the vibrations, the mean gives a refractive index of 2.367, and the birefringence is 0.677.", "Born charges in e, as means over directions, with their range over an element's sites: Li +1.49, V +4.74 to +5.65, O −2.89 to −1.36.", "Static permittivity, with the ions free and the cell held: 79.0 along b, and from 7.16 to 31.8 in the plane of a and c, with a mean of 39.3. Of the 33.7 that the ions add to the mean, 6.50 comes from the vibration at 83 cm⁻¹ (kinetic energy 65% V, 23% O and 12% Li), 4.51 from that at 187 cm⁻¹ (36% V, 34% O and 30% Li) and 4.51 from that at 207 cm⁻¹ (85% O and 15% V). The lowest vibration that adds 0.1 or more is at 32 cm⁻¹ (84% Li), and adds 2.95. The polar vibrations' mean frequency, weighted by what each adds and taken over inverse squares, is 85 cm⁻¹.", "Optical vibrations at Γ, without the longitudinal shift, run from 32 to 1036 cm⁻¹, and number 69. The lowest one's kinetic energy is 84% Li, and the highest one's 74% O and 26% V. With the field that a long polar wave brings, the highest frequency in any direction is 1038 cm⁻¹."]}, "run_times": {"this_calculation": ["Our DFT code, revPBE+D3 DFPT Γ-point phonons, permittivity and Born charges with their ground state (24 atoms, 60 k-points, further k-points of its own for the field's response): 76 s on 16 vCPUs (Intel Xeon).", "Our DFT code, revPBE+D3 DFPT Γ-point phonons with their ground state (24 atoms, 216 k-points): 2.8 min on 16 vCPUs (Intel Xeon).", "Together these used 66 vCPU-minutes."]}}